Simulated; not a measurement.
{"formula": "ZrFeCoSn", "space_group": "F-43m", "property": "relaxed structure and formation energy", "method": {"name": "r²SCAN", "program": "dft", "known_error": "On magnetic metals in our tests, it missed measured formation enthalpies by 0.08 eV per atom and volumes by 2% on average. Its competing phases and elements may have used any of our builds. Put on one zero, their energies agreed within 0.13 meV per atom in nine of ten, but about one magnetic run in fifty ended in another state."}, "notes": ["A learned potential took the relaxation's first steps, and DFT finished it. No distortion of lower symmetry was looked for, except any that an order of spins or orbitals brings, so the crystal may be unstable against one.", "The values with spin–orbit coupling rest on a further run, with no atom moved and the spins started along c. All the others leave it out.", "The hull is built from a list of measured and predicted phases of these elements, in the same method. Most of those were relaxed by a learned potential and then loosely by DFT, which in a few left the potential's cell as it was.", "In our tests the cohesive energies of 22 transition metals missed by 0.4 eV per atom on average, and a compound carries its elements' errors in proportion.", "The states at the Fermi level are averaged over about 0.1 eV.", "Our list of phases has no other structure of this formula, so none was compared.", "r²SCAN puts the magnetic metals Cr, Fe and Co too low in energy beside many of their compounds, so one that has been made can seem unstable, most of all where that element is among its competing phases. In our tests, the formation energies of CoSb, Co₂P, Zr₂Co, HfCo₂, FeGe, FeSi and Cr₃Si lay about 0.1 to 0.2 eV per atom above measured ones, but those of Pt's alloys with Cr or Fe (CrPt₃, FePt, FePt₃ and Fe₃Pt) lay about as far below. r²SCAN puts grey tin, the reference for Sn, about 0.1 eV per atom too far below white tin, the metal (against the real difference in Mehl et al., arXiv:2010.07168). So a metal's formation energy can be about 0.1 eV too high for each Sn atom, as our fit to measured intermetallics also finds, with a wide scatter. That changes its energy above the hull only where elemental Sn is a competing phase.", "r²SCAN can give a metal moments that are too large, or that the real one lacks, and can choose the wrong order."], "caution": "Some of these results are doubtful; see the notes after them.", "structure": {"cell": {"a": 6.298}, "sites": [["Zr", "4a", 0, 0, 0], ["Fe", "4c", 0.25, 0.25, 0.25], ["Co", "4d", 0.75, 0.75, 0.75], ["Sn", "4b", 0.5, 0.5, 0.5]], "relaxed_in": "r²SCAN", "before_relaxation": {"source": "a calculated one from the Open Quantum Materials Database", "space_group": "F-43m", "cell": {"a": 6.254}, "sites": [["Zr", "4a", 0, 0, 0], ["Fe", "4c", 0.25, 0.25, 0.25], ["Co", "4d", 0.75, 0.75, 0.75], ["Sn", "4b", 0.5, 0.5, 0.5]]}}, "values": {"formation_energy_eV_per_atom": -0.238, "energy_above_hull_meV_per_atom": 169, "cohesive_energy_eV_per_atom": 4.82, "band_gap_eV": 0.0, "states_at_fermi_level_per_eV_per_atom": 0.34, "unenhanced_sommerfeld_coefficient_mJ_per_K2_per_mol_of_atoms": 0.8, "density_g_per_cm3": 8.63, "volume_Å3_per_atom": 15.61, "magnetic_order": "antiferromagnetic", "kind_of_order_is_decided_in_this_method": true, "net_moment_μB_per_formula_unit": 0.0, "formation_energy_with_spin_orbit_eV_per_atom": -0.238, "band_gap_with_spin_orbit_eV": 0.0, "states_at_fermi_level_with_spin_orbit_per_eV_per_atom": 0.34, "dimensions_of_bonding": 3, "is_polar": false, "nearest_neighbours_Å": {"Fe–Sn": 2.73, "Zr–Co": 2.73}, "neighbours": {"Zr": "4 Co at 2.73 Å, 4 Fe at 2.73 Å and 6 Sn at 3.15 Å", "Fe": "4 Sn at 2.73 Å, 4 Zr at 2.73 Å and 6 Co at 3.15 Å", "Co": "4 Zr at 2.73 Å, 4 Sn at 2.73 Å and 6 Fe at 3.15 Å", "Sn": "4 Fe at 2.73 Å, 4 Co at 2.73 Å and 6 Zr at 3.15 Å"}, "lowest_mixture_of_other_formulas": [{"formula": "FeCo", "space_group": "Pm-3m", "share_of_atoms": 0.5, "formation_energy_eV_per_atom": -0.219, "structure_is_from": "the Materials Project"}, {"formula": "Zr5Sn4", "space_group": "P6_3/mcm", "share_of_atoms": 0.375, "formation_energy_eV_per_atom": -0.65, "structure_is_from": "the Materials Project"}, {"formula": "ZrSn2", "space_group": "Fddd", "share_of_atoms": 0.125, "formation_energy_eV_per_atom": -0.434, "structure_is_from": "the Materials Project"}], "energy_above_that_mixture_meV_per_atom": 169}, "notes_on_the_results": {"notes": ["The formation energy is relative to ω-Zr (lower in r²SCAN than its usual form), ferromagnetic bcc Fe, ferromagnetic fcc Co (lower in r²SCAN than its usual form) and grey Sn.", "In its magnetic order, a distortion strains the crystal by up to 2.0%, which is averaged out in the structure that is given."]}, "run_times": {"relaxation_and_ground_state": ["The learned potential PET-OMat, first guess at the structure, which DFT may not use (4 atoms): 8 s on 4 vCPUs (AMD EPYC).", "r²SCAN single point, 7 runs (spin-polarised): from 8 s (4 atoms, 5×5×5 k-mesh) to 99 s (16 atoms, 128 k-points, light settings) on 4 vCPUs, summing to 3.4 min.", "r²SCAN relaxation (4 atoms, 9×9×9 k-mesh, spin-polarised, 6 steps): 75 s on 4 vCPUs (AMD EPYC).", "r²SCAN relaxation (4 atoms, 15×15×15 k-mesh, spin-polarised, 4 steps): 49 s on 16 vCPUs (AMD EPYC).", "r²SCAN single point, 11 runs: from 6 s (4 atoms, 8×8×8 k-mesh, light settings) to 49 s (8 atoms, 720 k-points, spin-polarised) on 4 vCPUs, summing to 3.4 min.", "r²SCAN single point (16 atoms, 128 k-points, spin-polarised, light settings): 27 s on 16 vCPUs (AMD EPYC).", "r²SCAN relaxation, 2 runs (8 atoms, 294 k-points, spin-polarised, 5 steps): 14 to 21 s each on 16 vCPUs (AMD EPYC).", "r²SCAN single point with band energies (8 atoms, 720 k-points, bands at 186 k-points, spin-polarised): 16 s on 16 vCPUs (AMD EPYC).", "r²SCAN single point with density of states (8 atoms, 245 k-points, 1,960-point k-mesh for the density of states, spin-polarised): 27 s on 16 vCPUs (AMD EPYC).", "r²SCAN+SOC single point with density of states (8 atoms, 245 k-points, 1,960-point k-mesh for the density of states): 35 s on 16 vCPUs (AMD EPYC).", "Together these used 83 vCPU-minutes."]}}